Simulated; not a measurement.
{"formula": "Fe2Rh5ZnB2", "space_group": "P4/mbm", "property": "magnetic ground state among collinear orders", "method": {"name": "r²SCAN", "program": "dft", "known_error": "On metals of V to Ni other than oxides and halides in our tests, it told rightly whether a magnet has a net moment or is an antiferromagnet in 82 of 96, made strong magnets' net moments 14% too large on average, and gave moments to 13 of 22 that have no magnetic order. Its competing phases and elements may have used any of our builds. Put on one zero, their energies agreed within 0.13 meV per atom in nine of ten, but about one magnetic run in fifty ended in another state."}, "notes": ["The moments are spins alone, and a site's is that within a sphere whose radius is about 0.4 of its atom's shortest bond.", "A label such as Rh1 counts that element's sites, in the structure's order.", "Moments that are too large can reverse the polarisation's sign, as they do in iron.", "r²SCAN puts the magnetic metals Cr, Fe and Co too low in energy beside many of their compounds, so one that has been made can seem unstable, most of all where that element is among its competing phases.", "In our tests r²SCAN made most magnetic metals' net moments too large, a few by over half. A weak moment can be several times too large, and even a large one may not be real."], "caution": "Some of these results are doubtful; see the notes after them.", "structure": {"cell": {"a": 9.214, "c": 2.871}, "sites": [["Fe", "4g", 0.1771, 0.6771, 0], ["Rh", "2c", 0, 0.5, 0.5], ["Rh", "8j", 0.0719, 0.2147, 0.5], ["Zn", "2a", 0, 0, 0], ["B", "4g", 0.3716, 0.8716, 0]], "relaxed_in": "r²SCAN", "starting_structure": "a calculated one from the Alexandria database"}, "values": {"magnetic_order": "ferromagnetic", "kind_of_order_is_decided_in_this_method": true, "net_moment_μB_per_formula_unit": 8.75, "magnetisation_T": 0.84, "site_moments_μB": {"Fe": 3.51, "Rh1": 0.43, "Rh2": 0.38, "B": -0.04}, "spin_polarisation_at_fermi_level_percent": -38, "list_of_orders": [{"order": "parallel spins", "energy_meV_per_magnetic_atom": 0}, {"order": "spins opposed in none of the Fe–Fe pairs at 2.87 Å, all at 4.61 Å, half at 4.80 Å and none at 6.79 Å", "energy_meV_per_magnetic_atom": 49}, {"order": "spins opposed in half of the Fe–Fe pairs at 2.87 Å, none at 4.61 Å, none at 4.80 Å and none at 6.79 Å", "energy_meV_per_magnetic_atom": 54}, {"order": "spins opposed in none of the Fe–Fe pairs at 2.87 Å, none at 4.61 Å, all at 4.80 Å and none at 6.79 Å", "energy_meV_per_magnetic_atom": 56}, {"order": "spins opposed in all of the Fe–Fe pairs at 2.87 Å, none at 4.61 Å, none at 4.80 Å and none at 6.79 Å", "energy_meV_per_magnetic_atom": 62}]}, "ground_state": {"method": "r²SCAN", "program": "dft", "energy_above_hull_meV_per_atom": 30}, "notes_on_the_results": {"notes": ["By their coarse meshes of k-points, the list's energies can be several meV off.", "The polarisation is averaged over about 0.1 eV, and is negative since it favours the minority spin.", "This is the lowest state found from 13 collinear starts. The list's distances and energies, per Fe, are from rougher runs with fewer k-points, on the structure relaxed from parallel spins. With the two compared states relaxed and with the full k-points, the best other state lies 49 meV per Fe higher. The list leaves out further states, from +64 up."]}}